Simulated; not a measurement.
{"material": "amorphous GeO₂", "defect": "Re in place of Ge", "method": "These results are calculated by density functional theory, in the hybrid HSE06 unless a key names another functional. The film is modelled by 6 periodic cells, with no surface, which were chosen from 11 for a low energy and a wide gap. First the learned potential PET-MAD-S 1.6 quenched them from the melt at about 60 K/ps, with springs to keep hot anions from pairing. r²SCAN then aged each by keeping whichever of over 100 local disturbances lowered it, and r²SCAN+rVV10 relaxed it to zero stress. Plain r²SCAN then relaxed its atoms once more. Each site is a random Ge atom of a cell. The film only relaxes about the defect, and isn't melted or annealed with it, so an impurity that was there during growth may be bonded otherwise. Our plane-wave PAW DFT code relaxed each charge at fixed volume and spin, first in r²SCAN (500 eV) from distorted starts and from the neighbouring charges' structures, and then in HSE06 (450 eV) from the best of those, at the k-point (¼, ¼, ¼), with Γ too for the band edges. Spin–orbit coupling and zero-point motion are left out. Charged cells have Kumagai and Oba's correction, and vertical levels that of Gake et al., both in our own code, with the film's dielectric constants from perturbation theory in r²SCAN, at Γ in one to three of its cells.", "known_error": "In our tests, mostly on vacancies, H and main-group guests in oxides and nitrides, a site's thermodynamic level in HSE06 moved by 0.05 eV in VASP at the same structures (root mean square), by 0.2 in a cell four times as large, and by 0.2 with 60% more starts, which moved a mean of six sites by 0.1. Most hardly moved, and a few by 1 eV or more. Those starts moved HSE06's vertical levels by 0.4 eV, and formation energies in both HSE06 and r²SCAN by 0.2, apart from two sites in Si₃N₄. Where we compared them, HSE06's gaps of such cells lay from about 1.5 eV under measured ones (SiO₂ and AlN) to about 1 over (Nb₂O₅), so whether a level near an edge is in a real film's gap isn't settled.", "check_against_measurements": "In HSE06, eleven vertical levels in amorphous oxides were 0.9 eV from measured absorption, photoemission and detrapping energies (root mean square), which misses our bar of 0.6, though an absorption also has the attraction that these leave out. The error in a change was 1.2 eV, against 2.1 for predicting none. HSE06's thermodynamic levels in two silicate glasses failed against redox potentials in melts: under 80% of pairs were in order, and changes were worse than predicting none. A melt compensates each charge and these cells don't, and the errors follow the defect's charge, by about 1 eV for each unit.", "definitions": "A level is the Fermi level at which two relaxed charges are equal in energy, whatever barrier lies between them. A vertical level keeps the atoms of its first charge, and has no attraction between electron and hole. Each method's edges are its own highest filled and lowest empty levels of the same cell with nothing added. They can be tail states, and they and the film's own traps can lie on the miscoordinated atoms that a fast quench leaves. U is the level at which a charge gains an electron less that at which it loses one. It is given only at sites where every carrier is on or beside the defect, and the spin on the Re changes in both steps with no bond between anions made or broken, so its mean needn't be the difference of the mean levels. A carrier counts as spread if under about half of it lies in a sphere of 15 atoms' volume. So small a cell can't hold a shallow, hydrogen-like state. A state with no unpaired electron is spin-restricted. Each method has its own state of each charge, which is the lowest that it found, except that one with a spread carrier has to be 0.7 eV lower to count, and one with a carrier trapped elsewhere 0.5 eV. Charges that weren't tried can be lower, as the film itself can trap further carriers. A bond is any contact within 0.45 Å of the covalent radii's sum that no third atom bridges at over 80°. Formation energies have the Fermi level at the method's own valence edge, and exchange atoms with hcp Re and Ge. They leave out what the glass itself gained, where undoing the defect shows a gain. If the Re held all the change, its formal valence would be the charge plus 4. An atom's spin or share is that in its Voronoi cell.", "charges_tried": ["+2", "+1", "0", "−1"], "charges_left_out_as_too_large_for_the_cell": ["+3"], "site": "2 of 6", "place_angstrom": [1.98, 1.33, 7.74], "bonds_of_the_Ge_that_was_there_in_r2scan": "O at 1.73, O at 1.73, O at 1.75, O at 1.75 Å", "the_host_cells_atoms_by_number_of_bonds_in_r2scan": {"Ge": {"4": 36}, "O": {"2": 72}}, "structure_before_relaxing_made_from_the_r2scan_host": {"lattice_angstrom": [[11.994, -0.055, -0.457], [-0.064, 13.009, -0.021], [-0.457, 0.013, 11.754]], "positions_angstrom": {"Ge1": [7.3, 2.34, 7.74], "Ge2": [1.09, 11.44, 0.11], "Ge3": [5.47, 3.15, 1.85], "Ge4": [3.83, 7.28, 7.82], "Ge5": [9.53, 8.63, 2.75], "Ge6": [8.11, 8.25, 7.25], "Ge7": [3.83, 7.45, 4.79], "Ge8": [6.72, 4.62, 4.1], "Ge9": [0.98, 6.2, 7.11], "Ge10": [3.81, 0.71, 3.23], "Ge11": [1.48, 1.6, 10.77], "Ge12": [1.47, 12.85, 5.11], "Ge13": [7.43, 9.04, 10.18], "Ge14": [3.12, 9.73, 11.31], "Ge15": [3.67, 4.79, 3.41], "Ge16": [11.74, 3.31, 0.39], "Ge17": [9.01, 2.86, 5.45], "Ge18": [10.55, 12.72, -0.31], "Ge19": [7.4, 6.18, 11.47], "Ge20": [8.37, 11.04, 0.94], "Ge21": [4.8, 7.33, 10.65], "Ge22": [4.63, 1.23, 11.28], "Ge23": [10.37, 5.74, 1.64], "Ge24": [10.98, 8.35, 5.73], "Ge25": [3.99, 10.48, 8.29], "Ge26": [5.05, 0.28, 8.36], "Ge27": [9.55, 2.2, 9.81], "Ge28": [11.16, 3.31, 3.51], "Ge29": [7.72, 5.34, 8.5], "Ge30": [1.89, 3.65, 5.6], "Ge31": [5.19, 11.58, 1.57], "Ge32": [1.78, 9.92, 6.02], "Ge33": [0.87, 13.34, 2.28], "Ge34": [10.55, 4.41, 7.74], "Ge35": [6.94, 7.78, 4.35], "O36": [7.86, 2.24, 9.4], "O37": [2.5, 1.13, 2.12], "O38": [5.7, 6.48, 11.89], "O39": [-1.41, 2.97, 9.07], "O40": [10.24, 8.97, 4.3], "O41": [6.8, 4.12, 2.42], "O42": [7.4, 3.29, 4.96], "O43": [4.49, 12.12, 3.08], "O44": [7.03, 4.07, 7.52], "O45": [4.67, 12.85, 0.51], "O46": [6.0, 2.44, 0.37], "O47": [1.86, 9.96, -0.32], "O48": [9.89, 4.22, 6.12], "O49": [8.22, 7.65, 10.91], "O50": [9.85, 2.27, 4.05], "O51": [0.22, 9.52, 6.7], "O52": [3.33, 0.41, 8.34], "O53": [7.82, 8.27, 2.91], "O54": [1.02, 1.81, 9.09], "O55": [7.39, 8.74, 5.74], "O56": [11.37, 11.22, -0.68], "O57": [2.59, 8.61, 5.21], "O58": [0.21, 3.27, 5.37], "O59": [2.58, 3.56, 4.01], "O60": [3.15, 2.06, 10.89], "O61": [9.46, 5.46, 8.6], "O62": [4.46, 10.11, 1.01], "O63": [5.26, 8.08, 3.99], "O64": [5.27, 11.62, 7.91], "O65": [11.98, 2.78, 2.06], "O66": [4.09, 4.27, 1.8], "O67": [0.99, 0.32, 6.7], "O68": [3.06, 6.42, 3.59], "O69": [5.6, 0.65, 9.97], "O70": [11.61, 5.08, 0.57], "O71": [0.65, 2.89, 11.63], "O72": [2.58, 10.77, 7.31], "O73": [4.51, 8.89, 7.85], "O74": [4.41, 6.71, 6.28], "O75": [2.59, 2.71, 6.87], "O76": [0.31, 13.44, 3.92], "O77": [5.04, 4.74, 4.51], "O78": [6.9, 11.31, 1.81], "O79": [9.74, 2.93, 11.39], "O80": [2.06, 7.32, 7.94], "O81": [3.62, 10.73, 9.97], "O82": [7.93, 9.41, 8.55], "O83": [9.83, 8.08, 7.01], "O84": [5.72, 8.79, 10.31], "O85": [9.55, 10.11, 1.82], "O86": [4.5, 6.4, 9.18], "O87": [2.08, 5.3, 6.12], "O88": [3.26, 7.99, 11.12], "O89": [7.21, 6.86, 7.81], "O90": [7.19, 5.08, 10.13], "O91": [11.65, 13.74, 0.64], "O92": [10.46, 4.89, 3.18], "O93": [1.53, 11.14, 4.8], "O94": [1.25, 11.67, 1.85], "O95": [-2.0, 0.58, 10.39], "O96": [11.81, 6.82, 5.54], "O97": [8.61, 1.74, 6.73], "O98": [5.07, 1.9, 3.04], "O99": [8.75, 5.49, 1.02], "O100": [12.15, 5.08, 7.77], "O101": [1.73, 12.87, -0.7], "O102": [9.11, 12.6, 0.67], "O103": [3.1, 0.61, 4.83], "O104": [7.48, 6.12, 4.56], "O105": [7.74, 10.5, 11.05], "O106": [5.89, 1.41, 7.34], "O107": [10.54, 7.45, 1.95], "Re108": [1.98, 1.33, 7.74]}}, "gap_in_hse06_ev": 5.3, "gap_in_r2scan_ev": 4.03, "levels": [{"charges": "+2/+1", "above_valence_edge_in_hse06_ev": 2.38, "below_conduction_edge_in_hse06_ev": 2.92, "above_valence_edge_in_r2scan_ev": 1.67}, {"charges": "+1/0", "above_valence_edge_in_hse06_ev": 3.6, "below_conduction_edge_in_hse06_ev": 1.7, "above_valence_edge_in_r2scan_ev": 2.45}, {"charges": "0/−1", "above_valence_edge_in_hse06_ev": 4.08, "below_conduction_edge_in_hse06_ev": 1.22, "above_valence_edge_in_r2scan_ev": 3.33}], "vertical_levels": [{"from_charge": "+2", "to_charge": "+1", "above_valence_edge_in_hse06_ev": 4.04, "below_conduction_edge_in_hse06_ev": 1.26}, {"from_charge": "+1", "to_charge": "+2", "above_valence_edge_in_hse06_ev": 0.5, "below_conduction_edge_in_hse06_ev": 4.81}, {"from_charge": "+1", "to_charge": "0", "above_valence_edge_in_hse06_ev": 5.0, "below_conduction_edge_in_hse06_ev": 0.3}, {"from_charge": "0", "to_charge": "+1", "above_valence_edge_in_hse06_ev": 1.38, "below_conduction_edge_in_hse06_ev": 3.92}, {"from_charge": "0", "to_charge": "−1", "above_valence_edge_in_hse06_ev": 5.15, "below_conduction_edge_in_hse06_ev": 0.16}, {"from_charge": "−1", "to_charge": "0", "above_valence_edge_in_hse06_ev": 3.04, "below_conduction_edge_in_hse06_ev": 2.27}], "u_by_charge_in_hse06_ev": {"+1": 1.23, "0": 0.47}, "states_in_hse06": [{"charge": "+2", "unpaired_electrons": 1, "carriers": "on or beside the defect", "lowest_of_the_charges_tried_at_fermi_levels": "below 2.38 eV", "formation_energy_in_r2scan_ev": -1.31, "correction_included_in_hse06_ev": 1.32, "bonds_of_the_added_Re": "O at 1.66, O at 1.78, O at 1.81, O at 1.83 Å", "atoms_with_most_spin": [{"atom": "Re108", "spin": 0.65}, {"atom": "O75", "spin": 0.12, "from_the_added_atom_angstrom": 1.8, "bonds": "Ge at 1.81, Re at 1.81 Å"}], "unpaired_electrons_tried_in_either_method": [1], "starts": {"HSE06": 1, "r²SCAN": 10}, "largest_force_ev_per_angstrom": 0.019, "relaxed_positions_of_atoms_that_moved_over_0.15_angstrom": {"Ge3": [5.51, 3.28, 1.79], "Ge10": [3.78, 0.7, 3.03], "Ge11": [1.69, 1.44, 11.8], "Ge15": [3.66, 4.93, 3.27], "Ge18": [10.44, 12.63, -0.43], "Ge22": [4.77, 1.23, 11.39], "Ge26": [5.2, 0.21, 8.46], "Ge30": [1.8, 3.77, 5.34], "Ge33": [0.57, 13.22, 2.27], "O37": [2.29, 1.04, 1.89], "O39": [-1.39, 2.85, 8.97], "O45": [4.75, 12.95, 0.71], "O52": [3.42, 0.53, 8.42], "O54": [1.27, 2.31, 8.94], "O58": [0.2, 3.14, 5.26], "O59": [2.45, 3.75, 3.74], "O60": [3.19, 1.94, 11.1], "O65": [11.81, 2.65, 2.03], "O66": [4.15, 4.39, 1.67], "O68": [3.13, 6.56, 3.5], "O69": [5.65, 0.53, 10.1], "O71": [0.71, 2.87, 11.77], "O72": [2.66, 10.88, 7.24], "O75": [2.63, 2.73, 6.57], "O76": [0.15, 13.38, 3.93], "O83": [9.87, 8.26, 7.12], "O87": [1.98, 5.34, 5.99], "O91": [11.57, 13.66, 0.51], "O94": [1.08, 11.61, 1.87], "O95": [-2.13, 0.52, 10.31], "O98": [4.91, 1.97, 2.85], "O100": [12.18, 4.95, 7.67], "O103": [2.91, 0.76, 4.55], "O105": [7.6, 10.49, 11.15], "Re108": [2.07, 1.48, 7.74]}}, {"charge": "+1", "unpaired_electrons": 2, "carriers": "on or beside the defect", "lowest_of_the_charges_tried_at_fermi_levels": "above 2.38 eV and below 3.60 eV", "formation_energy_in_r2scan_ev": 0.35, "correction_included_in_hse06_ev": 0.39, "bonds_of_the_added_Re": "O at 1.81, O at 1.82, O at 1.83, O at 1.87, O at 2.35 Å", "atoms_with_most_spin": [{"atom": "Re108", "spin": 1.4}, {"atom": "O67", "spin": 0.16, "from_the_added_atom_angstrom": 1.9, "bonds": "Ge at 1.74, Re at 1.87 Å"}, {"atom": "O52", "spin": 0.11, "from_the_added_atom_angstrom": 1.8, "bonds": "Ge at 1.77, Re at 1.81 Å"}, {"atom": "O75", "spin": 0.1, "from_the_added_atom_angstrom": 1.8, "bonds": "Ge at 1.79, Re at 1.83 Å"}], "other_minima": [{"uncorrected_energy_over_this_in_hse06_ev": 0.08, "unpaired_electrons": 2}], "unpaired_electrons_tried_in_either_method": [0, 2], "starts": {"HSE06": 3, "r²SCAN": 14}, "largest_force_ev_per_angstrom": 0.011, "relaxed_positions_of_atoms_that_moved_over_0.15_angstrom": {"Ge1": [7.45, 2.21, 7.68], "Ge2": [1.02, 11.2, 0.35], "Ge3": [5.29, 3.25, 1.74], "Ge8": [6.73, 4.63, 3.95], "Ge11": [1.3, 1.3, 10.97], "Ge12": [1.6, 12.97, 5.19], "Ge14": [3.1, 9.61, 11.44], "Ge22": [4.52, 1.23, 11.13], "Ge25": [4.0, 10.33, 8.42], "Ge26": [5.28, 0.08, 8.34], "Ge27": [9.73, 2.13, 9.74], "Ge33": [0.84, 13.21, 2.38], "O36": [8.05, 2.06, 9.31], "O39": [-1.27, 2.9, 8.96], "O41": [6.69, 4.14, 2.26], "O44": [7.04, 3.9, 7.54], "O46": [5.52, 2.68, 0.12], "O47": [1.83, 9.76, -0.12], "O50": [9.88, 2.36, 3.93], "O52": [3.55, 0.23, 7.96], "O54": [0.75, 1.16, 9.28], "O59": [2.66, 3.55, 4.18], "O60": [2.97, 1.65, 10.32], "O61": [9.44, 5.29, 8.65], "O64": [5.38, 11.39, 8.12], "O66": [3.91, 4.35, 1.85], "O67": [1.15, 0.59, 6.74], "O71": [0.75, 2.79, 11.68], "O72": [2.59, 10.68, 7.48], "O75": [2.41, 2.91, 7.2], "O79": [9.89, 2.92, 11.29], "O81": [3.54, 10.6, 10.08], "O88": [3.3, 7.88, 11.3], "O89": [7.26, 6.71, 7.71], "O92": [10.61, 4.98, 3.13], "O93": [1.72, 11.26, 4.96], "O94": [1.1, 11.5, 2.06], "O95": [-1.76, 0.54, 10.42], "O97": [8.72, 1.73, 6.57], "O98": [5.03, 1.96, 2.89], "O101": [1.81, 12.63, -0.36], "O103": [3.18, 0.75, 4.84], "O104": [7.51, 6.13, 4.36], "O106": [6.14, 1.13, 7.28], "Re108": [2.15, 1.36, 8.13]}}, {"charge": "0", "unpaired_electrons": 1, "carriers": "on or beside the defect", "lowest_of_the_charges_tried_at_fermi_levels": "above 3.60 eV and below 4.08 eV", "formation_energy_in_r2scan_ev": 2.8, "bonds_of_the_added_Re": "O at 1.67, O at 1.82, O at 1.88, O at 1.93, Ge at 2.59 Å", "atoms_with_most_spin": [{"atom": "Re108", "spin": 0.68}, {"atom": "O54", "spin": 0.13, "from_the_added_atom_angstrom": 1.8, "bonds": "Ge at 1.81, Re at 1.82 Å"}, {"atom": "O52", "spin": 0.13, "from_the_added_atom_angstrom": 1.9, "bonds": "Ge at 1.75, Re at 1.93 Å"}], "other_minima": [{"uncorrected_energy_over_this_in_hse06_ev": 0.43, "unpaired_electrons": 3}], "unpaired_electrons_tried_in_either_method": [1, 3], "starts": {"HSE06": 2, "r²SCAN": 15}, "largest_force_ev_per_angstrom": 0.024, "relaxed_positions_of_atoms_that_moved_over_0.15_angstrom": {"Ge12": [1.63, 12.86, 5.11], "Ge15": [3.58, 4.69, 3.57], "Ge23": [10.31, 5.8, 1.49], "Ge26": [5.16, 0.15, 8.47], "Ge28": [11.11, 3.48, 3.43], "Ge30": [1.73, 3.48, 5.79], "O48": [9.76, 4.27, 6.17], "O52": [3.42, 0.34, 8.44], "O54": [1.38, 2.16, 9.05], "O58": [0.06, 3.7, 5.31], "O59": [2.52, 3.47, 4.2], "O61": [9.35, 5.25, 8.74], "O64": [5.32, 11.49, 8.0], "O66": [4.0, 4.19, 1.93], "O67": [1.39, 0.49, 6.73], "O75": [3.74, 2.81, 7.52], "O76": [0.46, 13.49, 3.97], "O87": [2.12, 5.12, 6.37], "O89": [7.24, 6.75, 7.69], "O90": [6.96, 5.08, 10.04], "O92": [10.34, 5.0, 3.04], "O94": [1.37, 11.76, 1.8], "O99": [8.74, 5.41, 0.85], "O100": [12.02, 5.22, 7.83], "O101": [1.64, 13.0, -0.8], "O103": [3.26, 0.61, 4.87], "O106": [6.03, 1.17, 7.37], "O107": [10.42, 7.52, 1.76], "Re108": [2.43, 1.78, 7.61]}}, {"charge": "−1", "unpaired_electrons": 0, "carriers": "on or beside the defect", "lowest_of_the_charges_tried_at_fermi_levels": "above 4.08 eV", "formation_energy_in_r2scan_ev": 6.13, "correction_included_in_hse06_ev": 0.17, "bonds_of_the_added_Re": "O at 1.67, O at 1.90, O at 1.92, O at 2.04, Ge at 2.50 Å", "unpaired_electrons_tried_in_either_method": [0, 2, 4], "starts": {"HSE06": 1, "r²SCAN": 12}, "largest_force_ev_per_angstrom": 0.013, "relaxed_positions_of_atoms_that_moved_over_0.15_angstrom": {"Ge11": [1.66, 1.71, 10.67], "Ge12": [1.62, 12.87, 5.14], "Ge15": [3.58, 4.69, 3.57], "Ge19": [7.3, 6.12, 11.35], "Ge23": [10.31, 5.75, 1.46], "Ge26": [5.08, 0.2, 8.55], "Ge28": [11.13, 3.47, 3.43], "Ge29": [7.63, 5.22, 8.42], "Ge30": [1.73, 3.48, 5.8], "O39": [-1.29, 2.9, 9.0], "O41": [6.74, 4.26, 2.42], "O44": [6.95, 3.93, 7.46], "O48": [9.76, 4.26, 6.19], "O52": [3.39, 0.46, 8.74], "O54": [1.43, 2.25, 9.01], "O58": [0.07, 3.83, 5.28], "O59": [2.51, 3.5, 4.18], "O60": [3.28, 2.14, 11.14], "O61": [9.34, 5.24, 8.74], "O66": [4.02, 4.22, 1.92], "O67": [1.37, 0.42, 6.75], "O69": [5.77, 0.65, 10.1], "O75": [3.84, 2.76, 7.31], "O76": [0.46, 13.48, 3.97], "O87": [2.13, 5.16, 6.34], "O89": [7.25, 6.74, 7.65], "O90": [6.92, 5.1, 10.0], "O92": [10.27, 4.94, 2.99], "O94": [1.38, 11.77, 1.79], "O99": [8.75, 5.37, 0.78], "O100": [12.0, 5.27, 7.82], "O101": [1.66, 13.01, -0.79], "O103": [3.27, 0.6, 4.89], "O106": [6.05, 1.12, 7.42], "O107": [10.41, 7.47, 1.75], "Re108": [2.48, 1.8, 7.49]}}]}